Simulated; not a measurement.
{"formula": "C10H12N4O5S2Zn", "space_group": "C2/c", "property": "effective masses", "method": {"name": "r²SCAN+rVV10 without spin–orbit coupling or phonons, as the bare bands' conductivity masses, averaged over each edge's carriers at 300 K", "program": "The DFT code and BoltzTraP2 26.3.1"}, "notes": ["A carrier's mass is the harmonic mean over directions.", "The distance to the next band is the least at one k-point, among the states within 0.1 eV of the edge.", "Coordinates of k are in the reciprocal axes of the conventional cell.", "The remaining notes are on the crystal's structure and ground state.", "In a crystal of molecules, the gap in r²SCAN+rVV10 was typically 35 to 45% narrower than by G₀W₀ in our tests."], "caution": "Some of these results are doubtful; see the notes after them.", "values": {"electron_mass_mₑ": 3.1, "electron_masses_by_direction_mₑ": {"at 6° from c": 1.7, "at 6° from the normal to the bc plane": 4.3, "along b": 7.2}, "electron_density_of_states_mass_mₑ": 7.3, "effective_density_of_conduction_states_at_300_K_per_cm3": 5e+20, "conduction_bottom_at": "zone-boundary point k = (0.5, 0.5, −0.5)", "distance_to_the_next_conduction_band_eV": 0.0, "hole_mass_mₑ": 12, "hole_masses_by_direction_mₑ": {"along a": 5.1, "normal to the ab plane": 30, "along b": 40}, "hole_density_of_states_mass_mₑ": 13, "effective_density_of_valence_states_at_300_K_per_cm3": 1.2e+21, "valence_top_at": "Γ", "distance_to_the_next_valence_band_eV": 0.0}, "structure": {"cell": {"a": 11.671, "b": 9.589, "c": 12.342, "beta": 91.92}, "sites": [["Zn", "4e", 0, 0.2122, 0.25], ["C", "8f", 0.01, 0.2106, 0.4905], ["C", "8f", 0.1439, 0.0933, 0.0748], ["C", "8f", 0.176, 0.1065, 0.9711], ["C", "8f", 0.2128, 0.0216, 0.1619], ["C", "8f", 0.2451, 0.1119, 0.2597], ["O", "4e", 0, 0.4182, 0.25], ["O", "8f", 0.1635, 0.4153, 0.6881], ["O", "8f", 0.1776, 0.2083, 0.2864], ["N", "8f", 0.039, 0.1528, 0.0974], ["N", "8f", 0.1117, 0.2732, 0.4942], ["H", "8f", 0.0647, 0.4781, 0.2286], ["H", "8f", 0.1397, 0.3231, 0.5636], ["H", "8f", 0.1593, 0.2665, 0.4268], ["H", "8f", 0.1645, 0.0675, 0.6932], ["H", "8f", 0.2091, 0.4791, 0.3709], ["H", "8f", 0.2541, 0.0714, 0.9355], ["S", "8f", 0.0727, 0.196, 0.8951]], "relaxed_in": "r²SCAN+rVV10", "starting_structure": "a measured one from the Crystallography Open Database"}, "ground_state": {"method": "r²SCAN+rVV10", "program": "dft", "energy_above_hull_meV_per_atom": 168, "magnetic_order": "none"}, "notes_on_the_results": {"notes": ["HSE06 puts the valence top at zone-boundary point k = (1, 0, 0), so the holes' masses may differ from these."], "on_the_method": {"known_error": "We have no test on crystals of molecules or on bands as narrow as its electrons' and holes', whose masses depend strongly on the functional, and whose real carriers often hop as small polarons."}}, "run_times": {"this_property": ["r²SCAN+rVV10 single point with band energies, 7 runs (68 atoms, 16 k-points): from 10 s (bands at 2 k-points) to 4.5 min (bands at 320 k-points) on 16 vCPUs (Intel Xeon), summing to 12 min.", "BoltzTraP2, band interpolation and Boltzmann transport (68 atoms, 10 bands, 516 irreducible k-points): 12 s on 4 vCPUs (AMD EPYC).", "Together these used 3.2 vCPU-hours."]}}